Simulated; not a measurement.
{"material": "amorphous SiO₂/largely crystalline HfO₂ with an oxide layer of 50% Nb and 50% Ti", "family": "dipole layers between amorphous silica and largely crystalline hafnia", "design": {"dopant": "Nb", "codopant": "Ti", "share": 50}, "added_cations_1e14_per_cm2": {"Nb": 3.63, "Ti": 3.63}, "method": "Learned potentials made this structure. NEP89 quenched the two films, and PET-MAD relaxed them, and then, with every mass set to 25 u, melted the middle of the stack at 5000 K, held it at 3200 K for 4.5 ps, cooled it to 1400 K in 9 ps and then to 100 K, and relaxed it. r²SCAN at 500 eV (PAW, Γ point, dipole correction) then relaxed it for up to 12 steps, towards 0.12 eV/Å. Atoms tagged 0 stayed where the potentials put them, and those tagged 2 moved as one body. The undoped stacks' and crystalline oxides' values were calculated beforehand in the DFT code, with the same PAW files. A threshold shift is the vacuum step of a blank, which is the same stack with a layer of HfO₂, less this stack's.", "check_against_measurements": "This method missed its check: for six elements, differences between mean shifts were 0.32 V off, where 0.25 was allowed and predicting no change gives 0.44. That supports a large change's direction, and not its size. The other quantities are unchecked. No measured shift was compared for Nb. Measured with Ti alone, in other stacks: about +0.25 V for 1 nm of its oxide (Maeng et al., Applied Physics Letters 96, 082905, 2010).", "limits": "There is no silicon channel, gate metal or fixed charge, and the layer was put at the interface by hand. The potentials have no explicit long-range electrostatics. PET-MAD's energies favour large dipoles more than r²SCAN's do, so it probably exaggerates differences between layers. The slab's free faces can set its gap. The melt's height is fixed by an assumed volume for each oxide, which the added thickness mostly repeats.", "note": "This is one small glass. Its step scatters from glass to glass by 0.6 to 1.2 V, depending on the layer, so only the mean of many is a prediction. A state's shares are as the DFT code divides it among the atoms, and another division would give other shares.", "zero_of_the_shifts": "The blank only adds HfO₂ to HfO₂, which should shift nothing, yet its vacuum step lies 0.26 ± 0.05 V from that of the stack with no layer, for an unknown cause. So the zero of these shifts is unsure by about that much, and those from the blank were mostly more negative than the measured ones. This layer's mean shift is negative from the blank and positive from the stack with no layer, so the calculation doesn't show which way it moves a threshold.", "threshold_shift_of_all_cells_V": {"mean": -0.101, "standard_error": 0.06, "cells": 127, "mean_from_the_stack_with_no_layer": 0.162}, "r2SCAN": {"vacuum_step_hafnia_less_silica_eV": -0.162, "slab_gap_eV": 3.294, "highest_filled_state_shares": {"O": 0.93, "Si": 0.0, "Hf": 0.05, "Ti": 0.01, "Nb": 0.0}, "lowest_empty_state_shares": {"O": 0.21, "Si": 0.01, "Hf": 0.04, "Ti": 0.65, "Nb": 0.09}, "threshold_shift_V": -1.699, "largest_force_left_eV_per_angstrom": 0.088, "dopants": {"Nb": {"effective_coordination_number": 5.42, "oxygen_bond_angstrom": 1.969, "share_of_its_oxygens_on_Si": 0.29, "share_of_its_oxygens_on_Hf": 0.62}, "Ti": {"effective_coordination_number": 4.32, "oxygen_bond_angstrom": 1.871, "share_of_its_oxygens_on_Si": 0.29, "share_of_its_oxygens_on_Hf": 0.65}}, "Si_O_Si_bridges": 39, "oxygens_on_one_Si": 17, "O_O_bonds": 0}, "structure_from_the_learned_potentials": {"cell_angstrom": [10.5, 10.5, 29.0], "elements": "O O O O Si O Si O O O O O Si O O Si Si Si O Si Si O O O Si O Si O O Si O O O Si O O O O O Si Si O O Si O O O O O Si Si O O O O O O Si Si O Si O O O Si Si O O Si O O Si O Hf Hf O O O O O O O O O O O O Hf O O Hf Hf O O O Hf Hf O O Hf O Hf Hf O Hf Hf Hf Hf O O Hf O Hf O O O O O O O O O O Hf O O O O Hf Hf Hf Hf O O O O Hf O Hf O O Hf O O O O Ti O O O O O Nb O Nb O O O Nb O O O O Ti O Ti Nb O Ti O", "tags": "01001111001000010100011011110001001000001110110010001011111100011010110121211222221112211222122211121112112111222212111121112122211212222221211111111111111111111111111111", "positions_angstrom": [[7.958, 3.794, 7.459], [6.043, 8.593, 9.922], [5.118, 6.359, 5.159], [9.864, 5.05, 5.908], [2.909, 9.646, 9.418], [1.15, 2.888, 9.78], [4.282, 3.588, 10.018], [3.554, 2.279, 10.696], [9.252, 0.925, 7.61], [0.346, 1.408, 5.477], [7.68, 2.343, 18.503], [6.62, 9.999, 7.473], [1.799, 3.466, 8.421], [5.679, 4.941, 7.248], [5.818, 0.955, 5.3], [0.404, 6.384, 11.364], [1.825, 1.175, 6.155], [4.955, 8.539, 11.23], [1.164, 7.209, 6.366], [4.845, 2.131, 5.851], [5.746, 4.946, 5.615], [5.84, 3.582, 9.44], [4.362, 2.912, 15.885], [1.703, 10.051, 6.16], [1.956, 1.805, 10.755], [4.848, 7.122, 11.981], [8.458, 4.952, 10.649], [7.393, 5.007, 11.866], [5.318, 7.782, 7.488], [0.31, 5.913, 6.94], [3.46, 8.271, 5.814], [1.249, 1.722, 12.167], [8.858, 8.914, 8.639], [5.643, 9.071, 8.422], [3.429, 8.757, 10.664], [2.117, 8.838, 8.239], [7.311, 4.863, 5.15], [4.976, 3.59, 5.099], [1.847, 2.175, 7.443], [2.095, 8.552, 6.641], [9.247, 7.37, 9.24], [9.016, 1.758, 12.115], [6.512, 2.4, 11.616], [9.296, 1.217, 5.981], [10.07, 5.084, 10.852], [3.313, 3.977, 8.777], [4.357, 10.012, 8.74], [9.771, 6.56, 7.965], [8.096, 6.346, 9.787], [6.4, 3.652, 7.932], [5.002, 7.804, 5.888], [8.697, 2.614, 5.405], [10.376, 7.609, 10.383], [8.28, 0.032, 5.431], [8.378, 3.414, 10.072], [5.392, 9.72, 12.233], [4.483, 4.645, 11.22], [8.436, 10.465, 8.616], [7.979, 2.093, 10.977], [7.908, 0.766, 9.868], [6.719, 10.214, 5.836], [3.318, 1.574, 5.577], [5.481, 2.404, 7.361], [7.76, 4.311, 20.05], [5.499, 10.273, 13.768], [8.514, 4.124, 5.962], [1.999, 0.363, 9.929], [6.064, 8.851, 5.211], [0.773, 0.617, 19.058], [9.8, 0.088, 14.588], [1.253, 4.799, 7.672], [0.308, 5.461, 14.042], [6.295, 2.447, 22.078], [8.918, 9.403, 19.653], [7.76, 2.444, 23.47], [6.506, 0.852, 16.453], [7.646, 7.863, 19.677], [1.042, 5.947, 22.081], [1.043, 9.451, 22.078], [1.045, 2.45, 22.087], [9.018, 9.46, 21.88], [3.806, 7.701, 23.837], [4.85, 0.693, 20.251], [7.497, 0.357, 20.112], [3.245, 7.007, 14.141], [6.612, 4.192, 23.9], [3.77, 9.461, 21.881], [9.098, 2.662, 19.789], [5.397, 7.591, 16.488], [3.805, 4.199, 23.847], [5.182, 7.695, 22.371], [7.765, 5.944, 23.469], [4.823, 5.742, 18.388], [1.368, 7.7, 23.89], [9.021, 2.448, 21.888], [5.176, 0.697, 22.37], [6.358, 4.137, 18.614], [8.113, 10.176, 17.824], [10.377, 6.535, 12.881], [10.426, 0.7, 22.372], [5.28, 2.298, 18.404], [3.734, 8.112, 15.724], [3.799, 9.45, 19.798], [6.618, 7.695, 23.896], [3.396, 5.864, 19.813], [10.294, 1.87, 13.718], [7.765, 9.448, 23.466], [3.655, 2.455, 19.655], [10.156, 0.694, 20.307], [2.423, 4.102, 19.959], [2.515, 5.947, 23.466], [6.292, 9.446, 22.081], [2.513, 2.448, 23.475], [9.052, 4.199, 23.844], [10.244, 4.33, 20.019], [1.361, 0.697, 23.899], [8.691, 8.534, 15.933], [0.275, 9.676, 18.478], [2.403, 8.381, 17.229], [6.856, 3.772, 16.623], [9.052, 0.696, 23.845], [10.188, 7.726, 20.268], [0.306, 6.445, 15.335], [6.01, 7.412, 18.366], [6.609, 0.697, 23.896], [8.211, 5.699, 15.435], [3.803, 0.7, 23.843], [1.364, 4.201, 23.901], [10.43, 7.7, 22.368], [2.701, 3.552, 14.955], [8.88, 6.091, 19.665], [10.429, 4.196, 22.376], [5.378, 1.37, 13.89], [9.019, 5.95, 21.884], [9.057, 7.701, 23.837], [3.772, 5.945, 21.884], [2.514, 9.452, 23.465], [3.77, 2.452, 21.889], [5.177, 4.193, 22.375], [2.394, 7.937, 19.905], [6.294, 5.943, 22.085], [1.234, 3.963, 18.105], [4.889, 7.657, 20.178], [9.939, 4.059, 14.208], [0.209, 2.035, 18.462], [4.332, 9.633, 14.685], [6.05, 3.941, 12.49], [9.737, 4.148, 17.187], [1.766, 5.997, 18.529], [7.018, 9.92, 14.297], [7.417, 5.942, 18.163], [4.948, 4.112, 20.242], [6.026, 2.431, 15.427], [8.534, 2.034, 15.305], [3.46, 5.905, 12.65], [5.314, 9.516, 18.401], [2.318, 0.507, 19.564], [6.786, 3.628, 14.084], [6.474, 0.705, 18.578], [2.015, 6.231, 11.344], [1.97, 4.576, 16.367], [1.785, 4.894, 13.587], [9.918, 6.934, 18.008], [9.278, 6.843, 16.228], [2.647, 2.59, 17.991], [8.636, 3.911, 15.815], [8.273, 10.36, 15.639], [1.429, 2.132, 14.815], [1.19, 7.748, 18.494], [4.285, 4.472, 13.607]]}, "structure_after_r2SCAN": {"cell_angstrom": [10.5, 10.5, 29.0], "elements": "O O O O Si O Si O O O O O Si O O Si Si Si O Si Si O O O Si O Si O O Si O O O Si O O O O O Si Si O O Si O O O O O Si Si O O O O O O Si Si O Si O O O Si Si O O Si O O Si O Hf Hf O O O O O O O O O O O O Hf O O Hf Hf O O O Hf Hf O O Hf O Hf Hf O Hf Hf Hf Hf O O Hf O Hf O O O O O O O O O O Hf O O O O Hf Hf Hf Hf O O O O Hf O Hf O O Hf O O O O Ti O O O O O Nb O Nb O O O Nb O O O O Ti O Ti Nb O Ti O", "tags": "01001111001000010100011011110001001000001110110010001011111100011010110121211222221112211222122211121112112111222212111121112122211212222221211111111111111111111111111111", "positions_angstrom": [[7.958, 3.794, 7.459], [6.112, 8.615, 9.89], [5.118, 6.359, 5.159], [9.864, 5.05, 5.908], [2.934, 9.622, 9.436], [1.191, 2.868, 9.79], [4.319, 3.561, 9.995], [3.625, 2.217, 10.628], [9.252, 0.925, 7.61], [0.346, 1.408, 5.477], [8.266, 2.377, 18.406], [6.62, 9.999, 7.473], [1.799, 3.466, 8.421], [5.679, 4.941, 7.248], [5.818, 0.955, 5.3], [0.533, 6.401, 11.341], [1.825, 1.175, 6.155], [5.08, 8.551, 11.226], [1.164, 7.209, 6.366], [4.845, 2.131, 5.851], [5.746, 4.946, 5.615], [5.882, 3.57, 9.442], [4.672, 2.75, 15.773], [1.703, 10.051, 6.16], [2.029, 1.767, 10.713], [4.976, 7.086, 11.863], [8.578, 4.956, 10.664], [7.543, 5.016, 11.902], [5.318, 7.782, 7.488], [0.31, 5.913, 6.94], [3.46, 8.271, 5.814], [1.392, 1.653, 12.148], [8.858, 8.914, 8.639], [5.643, 9.071, 8.422], [3.533, 8.835, 10.723], [2.117, 8.838, 8.239], [7.311, 4.863, 5.15], [4.976, 3.59, 5.099], [1.847, 2.175, 7.443], [2.095, 8.552, 6.641], [9.296, 7.381, 9.26], [9.158, 1.755, 12.155], [6.626, 2.404, 11.607], [9.296, 1.217, 5.981], [10.199, 5.11, 10.795], [3.327, 3.957, 8.766], [4.357, 10.012, 8.74], [9.771, 6.56, 7.965], [8.165, 6.352, 9.825], [6.4, 3.652, 7.932], [5.002, 7.804, 5.888], [8.697, 2.614, 5.405], [10.458, 7.627, 10.372], [8.28, 0.032, 5.431], [8.497, 3.416, 10.092], [5.674, 9.637, 12.25], [4.489, 4.61, 11.193], [8.491, 10.472, 8.661], [8.112, 2.103, 11.023], [8.005, 0.779, 9.912], [6.719, 10.214, 5.836], [3.318, 1.574, 5.577], [5.481, 2.404, 7.361], [8.388, 4.343, 19.961], [5.902, 10.145, 13.788], [8.514, 4.124, 5.962], [1.997, 0.335, 9.887], [6.064, 8.851, 5.211], [1.398, 0.644, 18.984], [10.141, -0.064, 14.582], [1.253, 4.799, 7.672], [0.556, 5.41, 14.01], [6.956, 2.479, 22.028], [9.55, 9.457, 19.629], [8.421, 2.476, 23.421], [6.966, 0.76, 16.465], [8.302, 7.896, 19.608], [1.703, 5.979, 22.031], [1.704, 9.484, 22.028], [1.706, 2.482, 22.038], [9.679, 9.492, 21.83], [4.468, 7.733, 23.787], [5.515, 0.719, 20.185], [8.203, 0.507, 20.094], [3.591, 6.918, 14.138], [7.274, 4.225, 23.85], [4.431, 9.493, 21.832], [9.675, 2.651, 19.728], [5.878, 7.598, 16.448], [4.466, 4.231, 23.798], [5.844, 7.727, 22.321], [8.426, 5.976, 23.42], [5.497, 5.777, 18.349], [2.029, 7.732, 23.84], [9.682, 2.48, 21.839], [5.838, 0.729, 22.32], [6.961, 4.18, 18.547], [8.679, 10.193, 17.822], [10.546, 6.476, 12.875], [11.088, 0.732, 22.323], [5.853, 2.334, 18.331], [4.174, 8.017, 15.706], [4.418, 9.458, 19.75], [7.279, 7.727, 23.846], [4.059, 5.895, 19.778], [10.537, 1.784, 13.729], [8.426, 9.481, 23.417], [4.257, 2.496, 19.624], [10.832, 0.728, 20.267], [3.058, 4.149, 19.97], [3.176, 5.979, 23.417], [6.953, 9.478, 22.031], [3.174, 2.48, 23.425], [9.713, 4.231, 23.794], [10.873, 4.328, 19.952], [2.022, 0.729, 23.849], [9.008, 8.367, 16.094], [0.87, 9.701, 18.433], [2.967, 8.421, 17.245], [7.256, 3.73, 16.557], [9.713, 0.729, 23.795], [10.844, 7.762, 20.211], [0.618, 6.363, 15.317], [6.643, 7.47, 18.28], [7.27, 0.729, 23.846], [8.603, 5.571, 15.384], [4.464, 0.732, 23.794], [2.025, 4.233, 23.852], [11.091, 7.732, 22.318], [3.017, 3.491, 14.878], [9.517, 6.118, 19.62], [11.09, 4.229, 22.326], [5.886, 1.239, 13.916], [9.68, 5.982, 21.834], [9.718, 7.733, 23.787], [4.433, 5.977, 21.834], [3.175, 9.484, 23.415], [4.431, 2.484, 21.839], [5.838, 4.226, 22.325], [3.04, 7.936, 19.894], [6.955, 5.975, 22.035], [1.794, 4.011, 18.118], [5.542, 7.682, 20.114], [10.236, 3.98, 14.155], [0.785, 2.05, 18.393], [4.698, 9.564, 14.692], [6.231, 3.921, 12.56], [10.189, 4.169, 17.152], [2.479, 6.009, 18.462], [7.393, 9.711, 14.323], [8.09, 5.996, 18.027], [5.592, 4.135, 20.185], [6.384, 2.337, 15.459], [8.93, 1.954, 15.292], [3.627, 5.877, 12.584], [5.954, 9.532, 18.386], [2.948, 0.528, 19.489], [7.048, 3.544, 14.069], [7.059, 0.758, 18.589], [2.146, 6.297, 11.32], [2.38, 4.542, 16.298], [2.033, 4.851, 13.518], [10.596, 6.834, 18.001], [9.618, 6.655, 16.33], [3.21, 2.664, 17.994], [9.073, 3.811, 15.811], [8.66, 10.189, 15.661], [1.697, 2.094, 14.777], [1.784, 7.727, 18.505], [4.548, 4.438, 13.577]]}, "run_times": ["melt and quench of 2 cells with the learned potential PET-MAD, 64 runs (170 atoms): 3,146 to 6,176 s each on 4 vCPUs (AMD EPYC, Intel Xeon).", "r²SCAN relaxation, 128 runs (170 atoms): 121 to 944 s each on 16 vCPUs (AMD EPYC, Intel Xeon).", "HSE06 single point, 4 runs (170 atoms): 525 to 1,645 s each on 16 vCPUs (AMD EPYC, Intel Xeon)."]}